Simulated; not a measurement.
{"formula": "CdTeO3", "space_group": "Pnma", "property": "relaxed structure and ground state", "method": {"name": "RPBE", "program": "dft", "in_general": "The crystal is relaxed with density functional theory in a plane-wave PAW code, using RPBE, a GGA functional, with spin. DFT starts from a learned potential's guess (PET-MAD or PET-OMat) where that lies near the starting structure, and from the starting structure too where the guess goes far. A few collinear magnetic orders are tried wherever a moment survives, and the relaxation keeps the starting symmetry unless such an order lowers it. All this is at 0 K, for perfectly ordered crystals, without zero-point energy, spin–orbit coupling, a Hubbard U or long-range dispersion forces."}, "values": {"volume_Å3_per_atom": 17.18, "density_g_per_cm3": 5.57, "formation_energy_eV_per_atom": -0.959, "band_gap_eV": 2.67, "least_direct_gap_eV": 2.73, "magnetic_order": "none"}, "structure": {"cell": {"a": 8.027, "b": 14.776, "c": 11.586}, "sites": [["Cd", "8d", 0.0175, -0.0024, 0.2398], ["Cd", "8d", 0.1891, 0.1307, 0.9903], ["Te", "4c", 0.169, 0.25, 0.2314], ["Te", "4c", 0.4672, 0.25, 0.7324], ["Te", "8d", 0.1984, 0.0792, 0.5052], ["O", "4c", 0.1647, 0.25, 0.868], ["O", "4c", 0.3184, 0.25, 0.1043], ["O", "8d", -0.0339, 0.649, 0.3241], ["O", "8d", 0.0429, 0.1499, 0.174], ["O", "8d", 0.0898, 0.5902, 0.0792], ["O", "8d", 0.1344, 0.5262, 0.59], ["O", "8d", 0.24, 0.5022, 0.8738]], "relaxed_in": "RPBE", "starting_structure": "a measured one from the Crystallography Open Database", "before_relaxation": {"space_group": "Pnma", "cell": {"a": 7.458, "b": 14.522, "c": 11.046}, "sites": [["Cd", "8d", 0.0352, 0.0007, 0.2329], ["Cd", "8d", 0.2169, 0.133, 0.98], ["Te", "4c", 0.1909, 0.25, 0.2336], ["Te", "4c", 0.4254, 0.25, 0.7301], ["Te", "8d", 0.194, 0.085, 0.5002], ["O", "4c", 0.16, 0.25, 0.8448], ["O", "4c", 0.3478, 0.25, 0.0982], ["O", "8d", 0.0145, 0.6492, 0.3335], ["O", "8d", 0.0596, 0.1525, 0.1743], ["O", "8d", 0.0875, 0.5951, 0.074], ["O", "8d", 0.1376, 0.5192, 0.5932], ["O", "8d", 0.2314, 0.508, 0.8686]]}}, "measured": ["Measured at 293 K: a = 7.458 Å, b = 14.522 Å and c = 11.046 Å (Poupon et al., Dalton Transactions, 2017; COD 7041643). The relaxed volume is 14.9% larger. In the measured cell, the relaxed fractional coordinates put the farthest atom 0.38 Å from its measured place."], "notes_on_the_results": {"notes": ["Relaxed CdTeO₃: space group Pnma, 80 atoms in the primitive cell, 17.18 Å³ per atom, 5.57 g/cm³", "Neighbours: Cd1 and Cd2 have 6 O at 2.27 to 2.49 Å. Te1, Te2 and Te3 have 3 O at 1.90 to 1.97 Å [TeO₃ trigonal pyramid]. O1, O2, O4, O5 and O6 have 1 Te at 1.90 to 1.97 Å and 2 Cd at 2.27 to 2.45 Å. O3 has 1 Te at 1.91 Å and 1 Cd at 2.41 Å (Te–O–Cd 115°). O7 has 1 Te at 1.96 Å and 3 Cd (1 at 2.42, 1 at 2.45 and 1 at 2.49 Å). The shortest Cd–Cd distance is 3.53 Å.", "Formation energy: −0.959 eV per atom, from hcp Cd (space group P6_3/mmc), trigonal Te (space group P3_121) and O₂ molecules.", "Magnetism: no moments survive from a start with parallel spins.", "Band gap (RPBE): 2.67 eV, indirect, from Γ to a point near k = (0.27, 0, 0). At their nearest, the two edges' k-points lie 0.21 Å⁻¹ apart. The least direct gap is 2.73 eV, at a point near k = (0.2, 0, 0). Here k is in the reciprocal axes of the conventional cell."]}, "run_times": {"this_calculation": ["The learned potential PET-MAD, first guess at the structure, which DFT may not use (80 atoms): 26 s on 4 vCPUs (AMD EPYC).", "RPBE single point, 2 runs (80 atoms): 24 s (36 k-points) and 31 s (12 k-points, spin-polarised) on 16 vCPUs.", "RPBE relaxation, 2 runs (80 atoms, 12 k-points): 17 s (2 steps) and 72 s (10 steps) on 16 vCPUs.", "RPBE single point with band energies, 4 runs (80 atoms, 12 k-points): from 25 s (bands at 8 k-points) to 70 s (bands at 53 k-points) on 16 vCPUs (AMD EPYC), summing to 2.4 min.", "Together these used 79 vCPU-minutes."]}}